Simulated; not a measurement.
{"formula": "Y3Ir2", "space_group": "R-3", "property": "Mössbauer parameters", "of": {"nucleus": "193Ir"}, "method": {"name": "r²SCAN", "program": "dft", "known_error": "These runs use's own PAW data, which differ from the ground state's."}, "notes": ["Spin–orbit coupling is left out, which can move the gradients at and beside Ir. In our tests it moved some heavy elements' by next to nothing, and Bi's in Bi₂Se₃ by over half.", "Where the asymmetry is near 1, the signs and Vzz's axis say little."], "structure": {"cell": {"a": 8.533, "c": 16.721}, "sites": [["Y", "3a", 0, 0, 0], ["Y", "6c", 0, 0, 0.1992], ["Y", "18f", 0.0086, 0.2627, 0.5956], ["Ir", "18f", 0.0176, 0.6204, 0.5682]], "relaxed_in": "r²SCAN", "starting_structure": "a guess, made by putting other elements into another crystal's structure, and relaxing or resizing it with learned potentials"}, "values": {"sites": {"Ir": {"isomer_shift_mm_per_s": 2.35, "quadrupole_splitting_mm_per_s": -3.11, "Vzz_1e21_V_per_m2": -18.1, "asymmetry": 0.84, "Vzz_axis": "towards a neighbouring Ir"}}}, "ground_state": {"method": "r²SCAN", "program": "dft", "energy_above_hull_meV_per_atom": 20, "magnetic_order": "none"}, "notes_on_the_results": {"notes": ["The parameters are for atoms at rest. Velocities are for the γ ray of 73 keV. The splitting has the sign of eQVzz, for the ground level's tabulated quadrupole moment Q of +751 mb (Stone, IAEA, INDC(NDS)-0833, 2021).", "By Löwdin's projections in the DFT code, Ir's d orbitals hold 8.24 electrons, and dxy + dx²−y² − (dxz + dyz)/2 − dz² is +0.02, with z along the axis of Vzz. These counts move charge from anions to cations, so they compare only between sites with like neighbours, and to about 0.03 electron. A positive imbalance makes Vzz more positive, but uneven p orbitals, which aren't counted, often outweigh it.", "The isomer shift is against Ir metal, from the density at the nucleus by a straight line that is fitted to the measured shifts of 7 sites. So few sites make the known error itself unsure, and five of them are complex ions, which we calculated in salts of our own choice."]}, "run_times": {"this_property": ["r²SCAN single point with electric field gradients (15 atoms, 640 k-points): 3.4 min on 4 vCPUs (Intel Xeon).", "r²SCAN single point with electric field gradients on a coarser k-mesh as a check (15 atoms, 324 k-points): 1.9 min on 4 vCPUs (Intel Xeon).", "r²SCAN single point (15 atoms, 324 k-points): 22 s on 16 vCPUs (Intel Xeon).", "Together these used 27 vCPU-minutes."]}}